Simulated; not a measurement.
{"formula": "Sr2Au6GaSn", "space_group": "Pmmn", "property": "plasma frequency and Fermi velocity", "method": {"name": "r²SCAN", "program": "The DFT code and BoltzTraP2 26.3.1", "known_error": "In our tests on 28 metals, its plasma frequencies missed the measured ones by 13% in the median and were mostly too high, most of all in the magnets Fe and FeSn, at 1.7 and 2.6 times the measured."}, "notes": ["BoltzTraP2 interpolated the bands from 3657 irreducible k-points. The sums over the Fermi surface are at 300 K, without spin–orbit coupling. The plasma frequency is Drude's, unscreened. All electrons are taken to have one mean free path λ, which isn't calculated. Correlations that make electrons heavier are left out."], "values": {"plasma_frequency_eV": 3.96, "rms_fermi_velocity_1e5_m_per_s": 6.73, "resistivity_times_mean_free_path_1e-16_ohm_m2": 23.2, "lowest_plasma_frequency_eV": 3.42, "highest_plasma_frequency_eV": 4.63, "resistivity_times_mean_free_path_along_best_axis_1e-16_ohm_m2": 18.7, "resistivity_times_mean_free_path_along_worst_axis_1e-16_ohm_m2": 26.3}, "structure": {"origin_choice": 2, "cell": {"a": 5.794, "b": 8.966, "c": 9.21}, "sites": [["Sr", "4e", 0.25, 0.4998, 0.2299], ["Au", "4e", 0.25, 0.501, 0.6066], ["Au", "4f", 0.0067, 0.25, 0.9797], ["Au", "4f", 0.503, 0.25, 0.5095], ["Ga", "2a", 0.25, 0.25, 0.7499], ["Sn", "2b", 0.25, 0.75, 0.7758]], "relaxed_in": "r²SCAN", "starting_structure": "a calculated one from the Alexandria database"}, "ground_state": {"method": "r²SCAN", "program": "dft", "energy_above_hull_meV_per_atom": 45, "magnetic_order": "none"}, "notes_on_the_results": {"notes": ["The plasma frequency is 4.63 eV along c, 3.74 along a and 3.42 along b, with a root mean square of 3.96. On their own k-mesh, these sums have 0.32 states per eV and atom at the Fermi level.", "The resistivity times λ is 18.7 × 10⁻¹⁶ Ω m² along c, 26.3 along a and 26.3 along b, with a harmonic mean of 23.2."]}, "run_times": {"this_property": ["r²SCAN single point with band energies, 18 runs (20 atoms, 90 k-points): from 34 s (bands at 81 k-points) to 2.7 min (bands at 609 k-points) on 16 vCPUs (Intel Xeon), summing to 33 min.", "BoltzTraP2, band interpolation and Boltzmann transport, 5 runs (20 atoms): from 4 s (12 bands, 39 irreducible k-points) to 13 s (11 bands, 1,384 irreducible k-points) on 4 vCPUs (AMD EPYC), summing to 38 s.", "BoltzTraP2, band interpolation and Boltzmann transport (20 atoms, 12 bands, 3,657 irreducible k-points): 57 s on 32 vCPUs (AMD EPYC).", "Together these used 9.3 vCPU-hours."]}}